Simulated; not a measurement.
{"formula": "TaCoGe", "space_group": "F-43m", "property": "elastic stiffness", "method": {"name": "r²SCAN, from the stresses under strains of about 1% with the atoms relaxed, at 0 K", "program": "dft", "known_error": "In our tests of r²SCAN on semiconductors and insulators without moments, the bulk modulus was typically 6% from the measured one (167 crystals), and the shear modulus 4%, mostly too high (57)."}, "notes": ["The constants are the independent ones, in Voigt's notation.", "The first three moduli are a polycrystal's, as Hill's means of Reuss's and Voigt's bounds, and they give the sound speeds and the Debye temperature. The hydrostatic bulk modulus is a single crystal's, in the limit of zero pressure. The minimum conductivity is Cahill's estimate of what vibrations alone would carry in the same solid fully disordered, at high temperature, and isn't the crystal's.", "An elastically stable crystal can still have unstable vibrations.", "The values leave out spin–orbit coupling.", "The remaining notes are on the crystal's structure and ground state.", "In an intermetallic compound, boride, carbide or silicide of a transition metal, the gap in r²SCAN can be too wide as well as too narrow."], "structure": {"cell": {"a": 5.663}, "sites": [["Ta", "4a", 0, 0, 0], ["Co", "4c", 0.25, 0.25, 0.25], ["Ge", "4b", 0.5, 0.5, 0.5]], "relaxed_in": "r²SCAN", "starting_structure": "a calculated one from the Alexandria database"}, "values": {"bulk_modulus_GPa": 206, "shear_modulus_GPa": 115, "young_modulus_GPa": 291, "poisson_ratio": 0.26, "elastically_stable": true, "elastic_constants_GPa": {"C11": 354, "C12": 132, "C44": 118}, "density_g_per_cm3": 11.4, "hydrostatic_bulk_modulus_GPa": 206, "bulk_modulus_bounds_GPa": [206, 206], "shear_modulus_bounds_GPa": [115, 115], "universal_anisotropy_index": 0.01, "bulk_over_shear_modulus": 1.79, "young_moduli_along_x_y_z_GPa": [282, 282, 282], "linear_compressibilities_along_x_y_z_per_TPa": [1.62, 1.62, 1.62], "longitudinal_sound_speed_km_per_s": 5.61, "transverse_sound_speed_km_per_s": 3.17, "mean_sound_speed_km_per_s": 3.53, "debye_temperature_K": 425, "minimum_lattice_thermal_conductivity_W_per_m_K": 1.1}, "ground_state": {"method": "r²SCAN", "program": "dft", "energy_above_hull_meV_per_atom": 0, "magnetic_order": "none"}, "run_times": {"this_property": ["r²SCAN relaxation in a fixed cell for the elastic constants, 2 runs (3 atoms, 7×7×7 k-mesh, 3 steps): 10 to 11 s each on 4 vCPUs (Intel Xeon)."]}}